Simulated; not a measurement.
{"material": "Sc(0001) on TaSi₂(10−11) (C40 structure)", "family": "metal films on ceramics with which they would react", "design": {"metal": "Sc(0001)", "substrate": "TaSi2(10-11)"}, "interface": "Sc(0001) on TaSi₂(10−11) (C40 structure)", "metal_structure": "hcp", "model": "A clean film on a clean face, at 0 K. It is strained to a common cell with at least six of its atoms to a layer, and never to a smaller one or a multiple of that, even where the two lattices match, so it usually meets the face at many different sites. The work of adhesion is the work to part them, or twice the metal's surface energy if that is less. The contact angle follows from it by the Young–Dupré equation.", "method": "r²SCAN+rVV10 with PAW at 450 eV, in the DFT code. The learned potential PET-MAD searched for the face's reconstruction and the film's placing, and DFT relaxed the lowest that it found, with the ceramic's lower half held and the film's outer layers rigid. There is no dipole correction. Each material's crystal and surface energy, and an insulator's band edges, were calculated once beforehand, and aren't among this design's timed runs.", "check_against_measurements": {"summary": "This method failed its check. On 45 pairs that would react, changes in the work of adhesion were 1.3 J/m² from those of liquid drops, mostly read at second hand, where 0.45 was allowed and predicting none gives 0.94. Under half of the large changes had the right sign. The drops' works were divided by 0.78, for temperature. A real drop lies on the products of its reaction, while this film lies on the unreacted crystal. The angle was not scored, and the height and any barrier are unchecked.", "properties": {}}, "caution": "Some of these results are doubtful; see the notes after them.", "work_of_adhesion_J_per_m2": 3.0, "work_to_part_J_per_m2": 3.27, "work_to_part_before_sides_relax_J_per_m2": 4.12, "work_to_part_by_PET_MAD_J_per_m2": 3.05, "given_back_as_sides_relax_J_per_m2": {"film": 0.52, "ceramic": 0.33}, "contact_angle_degrees": 0, "metal_surface_energy_J_per_m2": 1.5, "ceramic_surface_energy_mean_of_both_faces_J_per_m2": 2.44, "first_layer_above_highest_ceramic_atom_angstrom": 1.17, "first_layer_to_nearest_ceramic_atom": {"Sc–Si": {"least_angstrom": 2.5, "mean_angstrom": 2.72, "film_atoms": 15, "film_atoms_near_the_least": 13, "near_means_within_angstrom": 0.35}, "Sc–Ta": {"least_angstrom": 2.83, "mean_angstrom": 3.12, "film_atoms": 15, "film_atoms_near_the_least": 11, "near_means_within_angstrom": 0.35}}, "in_the_top_angstrom_of_a_cell_of_the_bare_face": "2 Si and 1 Ta", "area_angstrom2": 147.7, "film_principal_strains": [0.0645, -0.0302], "angle_as_laid_between_film_shortest_in_plane_bond_and_face_shortest_repeat_degrees": 8.8, "k_mesh": [3, 2, 1], "crystals": ["TaSi₂ is indexed in P6422, with a = 4.767 Å, c = 6.556 Å, as DFT relaxed it. It started from the Crystallography Open Database's entry 1532207, which PET-MAD relaxed first."], "structure_relaxed_by_PET_MAD": {"cell_angstrom": [[-9.507, 4.556, 0.0], [-3.901, -13.668, 0.0], [0.0, 0.0, 30.47]], "elements": ["Si", "Si", "Si", "Si", "Si", "Si", "Si", "Si", "Si", "Si", "Si", "Si", "Si", "Si", "Si", "Si", "Ta", "Ta", "Ta", "Ta", "Ta", "Ta", "Ta", "Ta", "Ta", "Ta", "Ta", "Ta", "Si", "Si", "Si", "Si", "Si", "Si", "Si", "Si", "Si", "Si", "Si", "Si", "Si", "Si", "Si", "Si", "Si", "Si", "Si", "Si", "Si", "Si", "Si", "Si", "Ta", "Ta", "Ta", "Ta", "Ta", "Ta", "Ta", "Ta", "Ta", "Ta", "Ta", "Ta", "Si", "Si", "Si", "Si", "Si", "Si", "Si", "Si", "Si", "Si", "Si", "Si", "Si", "Si", "Si", "Si", "Si", "Si", "Si", "Si", "Si", "Si", "Si", "Si", "Ta", "Ta", "Ta", "Ta", "Ta", "Ta", "Ta", "Ta", "Ta", "Ta", "Ta", "Ta", "Si", "Si", "Si", "Si", "Si", "Si", "Si", "Si", "Sc", "Sc", "Sc", "Sc", "Sc", "Sc", "Sc", "Sc", "Sc", "Sc", "Sc", "Sc", "Sc", "Sc", "Sc", "Sc", "Sc", "Sc", "Sc", "Sc", "Sc", "Sc", "Sc", "Sc", "Sc", "Sc", "Sc", "Sc", "Sc", "Sc", "Sc", "Sc", "Sc", "Sc", "Sc", "Sc", "Sc", "Sc", "Sc", "Sc", "Sc", "Sc", "Sc", "Sc", "Sc", "Sc", "Sc", "Sc", "Sc", "Sc", "Sc", "Sc", "Sc", "Sc", "Sc", "Sc", "Sc", "Sc", "Sc", "Sc"], "positions_angstrom": [[-6.462, -8.178, 5.619], [-7.864, -3.622, 5.619], [-5.06, -12.734, 5.619], [-9.265, 0.934, 5.619], [-8.398, -9.521, 5.5], [-9.799, -4.965, 5.5], [-3.096, -0.409, 5.5], [-1.694, -4.965, 5.5], [-11.732, -8.515, 6.242], [-3.627, -8.515, 6.242], [-6.43, 0.596, 6.242], [-5.029, -3.959, 6.242], [-9.167, -6.675, 6.922], [-10.568, -2.119, 6.922], [-7.765, -11.23, 6.922], [-2.463, -2.119, 6.922], [-6.786, -5.803, 6.799], [-8.187, -1.247, 6.799], [-5.384, -10.358, 6.799], [-9.589, 3.309, 6.799], [-11.651, -6.047, 7.307], [-3.546, -6.047, 7.307], [-10.25, -10.603, 7.307], [-4.948, -1.491, 7.307], [-7.799, -8.611, 8.021], [-9.201, -4.055, 8.021], [-2.497, 0.501, 8.021], [-10.603, 0.501, 8.021], [-3.916, -12.428, 7.916], [-5.317, -7.872, 7.916], [-8.12, 1.24, 7.916], [-6.719, -3.316, 7.916], [-10.343, -8.169, 8.404], [-11.745, -3.614, 8.404], [-5.041, 0.942, 8.404], [-3.64, -3.614, 8.404], [-3.984, -9.892, 9.058], [-5.385, -5.336, 9.058], [-8.188, 3.775, 9.058], [-6.787, -0.78, 9.058], [-7.812, -6.053, 9.158], [-9.214, -1.497, 9.158], [-6.411, -10.609, 9.158], [-1.108, -1.497, 9.158], [-10.258, -5.642, 9.733], [-2.153, -5.642, 9.733], [-8.856, -10.197, 9.733], [-3.554, -1.086, 9.733], [-6.4, -8.262, 10.234], [-7.801, -3.706, 10.234], [-4.998, -12.818, 10.234], [-9.203, 0.849, 10.234], [-12.037, -7.443, 10.262], [-3.931, -7.443, 10.262], [-6.734, 1.668, 10.262], [-5.333, -2.887, 10.262], [-8.869, -7.718, 10.844], [-10.268, -3.17, 10.836], [-3.577, 1.408, 10.847], [-2.175, -3.164, 10.85], [-6.403, -5.718, 11.461], [-7.826, -1.166, 11.426], [-5.014, -10.258, 11.461], [-9.244, 3.407, 11.44], [-12.016, -5.002, 11.454], [-3.902, -5.004, 11.477], [-10.642, -9.543, 11.454], [-5.324, -0.439, 11.423], [-8.87, -5.236, 12.001], [-10.316, -0.672, 11.959], [-7.511, -9.742, 12.016], [-2.221, -0.656, 12.003], [-10.644, -6.964, 12.522], [-2.548, -6.996, 12.542], [-5.379, 2.206, 12.497], [-3.898, -2.397, 12.569], [-3.627, -12.274, 12.624], [-5.006, -7.697, 12.638], [-7.888, 1.426, 12.556], [-6.376, -3.151, 12.624], [-7.444, -7.26, 13.353], [-8.81, -2.756, 13.242], [-6.073, -11.802, 13.268], [-10.332, 1.829, 13.307], [-3.543, -9.904, 13.832], [-4.995, -5.324, 13.799], [-11.752, -9.906, 13.788], [-6.383, -0.765, 13.705], [-9.325, -9.034, 13.768], [-10.651, -4.561, 13.706], [-4.033, 0.156, 13.708], [-2.567, -4.61, 13.775], [-7.427, -4.713, 14.461], [-8.889, -0.186, 14.254], [-6.009, -9.374, 14.357], [-0.87, -0.279, 14.287], [-11.634, -7.41, 14.8], [-3.51, -7.386, 14.851], [-6.442, 1.695, 14.71], [-4.92, -2.745, 14.802], [-9.175, -6.56, 15.118], [-10.549, -2.094, 14.78], [-8.032, -10.948, 15.012], [-3.062, -0.939, 15.808], [-6.078, -6.945, 15.435], [-7.484, -2.145, 15.322], [-4.644, -11.63, 15.305], [-8.763, 2.312, 15.549], [-10.317, -7.61, 17.436], [-12.916, -5.575, 16.974], [-13.173, -9.046, 17.042], [-12.328, -13.582, 17.148], [-16.968, -4.516, 16.97], [-16.167, -7.656, 16.966], [-15.083, -12.158, 16.265], [-15.222, -15.134, 17.217], [-13.898, -17.952, 16.627], [-19.648, -6.382, 17.274], [-18.938, -9.59, 16.66], [-17.996, -13.977, 16.642], [-18.075, -16.705, 17.574], [-20.546, -12.182, 17.618], [-20.992, -15.139, 17.484], [-11.507, -6.253, 19.877], [-14.745, -4.862, 19.854], [-14.129, -8.092, 19.835], [-13.552, -11.561, 19.524], [-17.775, -3.337, 19.882], [-17.402, -6.626, 19.759], [-16.658, -9.996, 19.191], [-16.248, -13.384, 19.646], [-15.856, -16.748, 19.826], [-11.025, -9.638, 19.872], [-19.912, -8.582, 19.726], [-19.307, -11.785, 20.058], [-18.988, -15.009, 19.867], [-13.125, -14.921, 19.83], [-22.252, -13.625, 19.846], [-10.226, -7.866, 22.377], [-13.394, -6.348, 22.377], [-12.907, -9.688, 22.377], [-12.42, -13.03, 22.377], [-16.563, -4.829, 22.377], [-16.076, -8.17, 22.377], [-15.588, -11.511, 22.377], [-15.101, -14.852, 22.377], [-14.614, -18.193, 22.377], [-19.245, -6.651, 22.377], [-18.758, -9.992, 22.377], [-18.27, -13.333, 22.377], [-17.782, -16.674, 22.377], [-21.439, -11.815, 22.377], [-20.952, -15.156, 22.377], [-11.444, -6.246, 24.97], [-14.613, -4.728, 24.97], [-14.126, -8.069, 24.97], [-13.638, -11.41, 24.97], [-17.782, -3.209, 24.97], [-17.295, -6.55, 24.97], [-16.807, -9.891, 24.97], [-16.32, -13.232, 24.97], [-15.832, -16.573, 24.97], [-10.957, -9.587, 24.97], [-19.976, -8.372, 24.97], [-19.489, -11.713, 24.97], [-19.001, -15.054, 24.97], [-13.151, -14.751, 24.97], [-22.17, -13.536, 24.97]]}, "structure_relaxed_by_DFT": {"cell_angstrom": [[-9.507, 4.556, 0.0], [-3.901, -13.668, 0.0], [0.0, 0.0, 30.47]], "elements": ["Si", "Si", "Si", "Si", "Si", "Si", "Si", "Si", "Si", "Si", "Si", "Si", "Si", "Si", "Si", "Si", "Ta", "Ta", "Ta", "Ta", "Ta", "Ta", "Ta", "Ta", "Ta", "Ta", "Ta", "Ta", "Si", "Si", "Si", "Si", "Si", "Si", "Si", "Si", "Si", "Si", "Si", "Si", "Si", "Si", "Si", "Si", "Si", "Si", "Si", "Si", "Si", "Si", "Si", "Si", "Ta", "Ta", "Ta", "Ta", "Ta", "Ta", "Ta", "Ta", "Ta", "Ta", "Ta", "Ta", "Si", "Si", "Si", "Si", "Si", "Si", "Si", "Si", "Si", "Si", "Si", "Si", "Si", "Si", "Si", "Si", "Si", "Si", "Si", "Si", "Si", "Si", "Si", "Si", "Ta", "Ta", "Ta", "Ta", "Ta", "Ta", "Ta", "Ta", "Ta", "Ta", "Ta", "Ta", "Si", "Si", "Si", "Si", "Si", "Si", "Si", "Si", "Sc", "Sc", "Sc", "Sc", "Sc", "Sc", "Sc", "Sc", "Sc", "Sc", "Sc", "Sc", "Sc", "Sc", "Sc", "Sc", "Sc", "Sc", "Sc", "Sc", "Sc", "Sc", "Sc", "Sc", "Sc", "Sc", "Sc", "Sc", "Sc", "Sc", "Sc", "Sc", "Sc", "Sc", "Sc", "Sc", "Sc", "Sc", "Sc", "Sc", "Sc", "Sc", "Sc", "Sc", "Sc", "Sc", "Sc", "Sc", "Sc", "Sc", "Sc", "Sc", "Sc", "Sc", "Sc", "Sc", "Sc", "Sc", "Sc", "Sc"], "positions_angstrom": [[-6.462, -8.178, 5.619], [-7.864, -3.622, 5.619], [-5.06, -12.734, 5.619], [-9.265, 0.934, 5.619], [-8.398, -9.521, 5.5], [-9.799, -4.965, 5.5], [-3.096, -0.409, 5.5], [-1.694, -4.965, 5.5], [-11.732, -8.515, 6.242], [-3.627, -8.515, 6.242], [-6.43, 0.596, 6.242], [-5.029, -3.959, 6.242], [-9.167, -6.675, 6.922], [-10.568, -2.119, 6.922], [-7.765, -11.23, 6.922], [-2.463, -2.119, 6.922], [-6.786, -5.803, 6.799], [-8.187, -1.247, 6.799], [-5.384, -10.358, 6.799], [-9.589, 3.309, 6.799], [-11.651, -6.047, 7.307], [-3.546, -6.047, 7.307], [-10.25, -10.603, 7.307], [-4.948, -1.491, 7.307], [-7.799, -8.611, 8.021], [-9.201, -4.055, 8.021], [-2.497, 0.501, 8.021], [-10.603, 0.501, 8.021], [-3.916, -12.428, 7.916], [-5.317, -7.872, 7.916], [-8.12, 1.24, 7.916], [-6.719, -3.316, 7.916], [-10.343, -8.169, 8.404], [-11.745, -3.614, 8.404], [-5.041, 0.942, 8.404], [-3.64, -3.614, 8.404], [-3.984, -9.892, 9.058], [-5.385, -5.336, 9.058], [-8.188, 3.775, 9.058], [-6.787, -0.78, 9.058], [-7.812, -6.053, 9.158], [-9.214, -1.497, 9.158], [-6.411, -10.609, 9.158], [-1.108, -1.497, 9.158], [-10.258, -5.642, 9.733], [-2.153, -5.642, 9.733], [-8.856, -10.197, 9.733], [-3.554, -1.086, 9.733], [-6.4, -8.262, 10.234], [-7.801, -3.706, 10.234], [-4.998, -12.818, 10.234], [-9.203, 0.849, 10.234], [-12.037, -7.443, 10.262], [-3.931, -7.443, 10.262], [-6.734, 1.668, 10.262], [-5.333, -2.887, 10.262], [-8.864, -7.708, 10.846], [-10.267, -3.157, 10.853], [-3.573, 1.409, 10.843], [-2.165, -3.156, 10.84], [-6.394, -5.72, 11.494], [-7.809, -1.17, 11.455], [-4.993, -10.258, 11.489], [-9.228, 3.403, 11.459], [-12.003, -4.991, 11.488], [-3.898, -4.982, 11.504], [-10.629, -9.53, 11.48], [-5.31, -0.435, 11.455], [-8.881, -5.235, 11.984], [-10.311, -0.663, 11.973], [-7.502, -9.749, 12.01], [-2.221, -0.65, 11.991], [-10.639, -6.932, 12.541], [-2.551, -6.961, 12.576], [-5.362, 2.215, 12.499], [-3.903, -2.37, 12.571], [-3.609, -12.293, 12.645], [-4.98, -7.698, 12.65], [-7.845, 1.417, 12.593], [-6.348, -3.154, 12.67], [-7.443, -7.269, 13.37], [-8.81, -2.751, 13.295], [-6.051, -11.82, 13.287], [-10.307, 1.794, 13.299], [-3.518, -9.942, 13.877], [-4.983, -5.356, 13.864], [-11.734, -9.915, 13.821], [-6.36, -0.757, 13.759], [-9.3, -9.026, 13.774], [-10.632, -4.55, 13.733], [-4.0, 0.156, 13.734], [-2.579, -4.554, 13.787], [-7.419, -4.731, 14.454], [-8.845, -0.194, 14.294], [-5.967, -9.368, 14.361], [-0.864, -0.308, 14.305], [-11.614, -7.455, 14.809], [-3.523, -7.443, 14.885], [-6.405, 1.742, 14.738], [-4.797, -2.746, 14.836], [-9.18, -6.55, 15.176], [-10.587, -2.042, 14.816], [-7.943, -10.997, 14.929], [-3.024, -0.825, 15.915], [-6.099, -6.936, 15.46], [-7.44, -2.215, 15.335], [-4.649, -11.652, 15.328], [-8.763, 2.297, 15.571], [-10.37, -7.565, 17.51], [-12.86, -5.553, 16.934], [-13.217, -9.034, 17.087], [-12.368, -13.579, 17.19], [-17.179, -4.463, 16.832], [-16.145, -7.494, 17.078], [-15.106, -12.116, 16.196], [-15.294, -15.096, 17.242], [-13.864, -17.877, 16.641], [-19.683, -6.453, 17.412], [-18.978, -9.567, 16.622], [-18.148, -13.976, 16.75], [-18.202, -16.813, 17.61], [-20.665, -12.132, 17.699], [-21.002, -15.152, 17.51], [-11.594, -6.334, 19.918], [-14.752, -5.103, 19.824], [-14.145, -8.248, 19.905], [-13.532, -11.656, 19.509], [-17.736, -3.509, 19.826], [-17.46, -6.746, 19.812], [-16.673, -10.057, 18.971], [-16.27, -13.464, 19.707], [-15.883, -16.88, 19.776], [-11.083, -9.685, 19.931], [-19.959, -8.691, 19.734], [-19.288, -11.884, 20.073], [-19.028, -15.081, 19.895], [-13.153, -15.018, 19.86], [-22.306, -13.734, 19.86], [-10.244, -7.887, 22.383], [-13.413, -6.368, 22.383], [-12.925, -9.709, 22.383], [-12.438, -13.05, 22.383], [-16.582, -4.85, 22.383], [-16.094, -8.191, 22.383], [-15.607, -11.532, 22.383], [-15.119, -14.873, 22.383], [-14.632, -18.214, 22.383], [-19.263, -6.672, 22.383], [-18.776, -10.013, 22.383], [-18.288, -13.354, 22.383], [-17.801, -16.695, 22.383], [-21.457, -11.836, 22.383], [-20.97, -15.176, 22.383], [-11.463, -6.267, 24.975], [-14.632, -4.749, 24.975], [-14.144, -8.089, 24.975], [-13.657, -11.43, 24.975], [-17.801, -3.23, 24.975], [-17.313, -6.571, 24.975], [-16.826, -9.912, 24.975], [-16.338, -13.253, 24.975], [-15.851, -16.594, 24.975], [-10.975, -9.608, 24.975], [-19.995, -8.393, 24.975], [-19.507, -11.734, 24.975], [-19.02, -15.075, 24.975], [-13.169, -14.772, 24.975], [-22.189, -13.557, 24.975]]}, "work_of_adhesion_is_capped": "The calculated work to part is larger than the metal's own work of cohesion, so the work of adhesion is the latter. The work to part is the interface's, and a margin of under about 0.1 J/m² doesn't settle which would break first.", "notes_on_the_results": {"warnings": ["The first layer's atoms have moved sideways against one another by 0.6 Å in rms, so that layer has turned or rearranged under the rest of the film, and the results are for that structure. In PET-MAD this placing takes 3.05 J/m² to part, against a median of 3.00 for all 16.", "The ceramic's top, from which the height is taken, is at its highest Si, and 0.49 Å above the bare face's. Of the atoms in its outer 1 Å, 3 of 8 Si have risen by 0.14 to 1.04 Å and 1 of 5 Ta has risen by 0.18 Å. The rest have kept their heights within 0.1 Å.", "By PET-MAD's energies of known phases, these two would react, by 0.52 eV an atom. This is their contact before any new phase has grown."]}, "run_times": ["search of a film's placings with PET-MAD (168 atoms): 166 s on 16 vCPUs (AMD EPYC).", "r²SCAN+rVV10 relaxation of a slab, 5 runs (60 to 168 atoms): 60 to 1,698 s each on 16 vCPUs (Intel Xeon)."]}